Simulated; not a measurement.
{"formula": "MnPd3Cu2", "space_group": "Cmmm", "property": "orbital make-up of the electronic states", "method": {"name": "r²SCAN, with Löwdin's projections of the states", "program": "our DFT code", "known_error": "In our tests on 61 crystals, our DFT code and VASP agreed within 0.05 eV on a centre and 1 point on a share nine times in ten, but another choice of orbitals often changes a share by 10 to 60% of itself, and typically moves a centre by 0.1 eV, or by 0.3 for an early metal's d and 0.7 for a metal's p."}, "notes": ["Our DFT code projects the states on free atoms' orbitals, made orthogonal by Löwdin's method, and our own script averages over energy, so counts and shares are approximate.", "A shell's centre is the mean energy of the middle 80% of its filled states, over all its element's atoms, and its marks are the means around their 10% and 90% points. Its count includes its share of the bonds, so a formally empty shell has one too.", "Energies are from the Fermi level, and states are counted down to −12 eV. A shell may have gaps between its marks, so its centre is a mean and needn't be a level. Weight in a distant band can pull a mark far out, and the centre too.", "Densities of states are of both spins, and are converged to about 5%, except beside narrow peaks and in dips. Those at the Fermi level are averaged over about 0.1 eV, so beside a steep edge they take in its tail.", "The remaining notes are on the crystal's structure and ground state.", "r²SCAN can give a metal moments that are too large, or that the real one lacks, and can choose the wrong order."], "caution": "Some of these results are doubtful; see the notes after them.", "values": {"filled_shells": {"Mn 3d": {"electrons_per_atom": 5.4, "centre_eV": -3.14, "lower_mark_eV": -4.8, "upper_mark_eV": -1.3}, "Pd 4d": {"electrons_per_atom": 9.5, "centre_eV": -2.92, "lower_mark_eV": -4.8, "upper_mark_eV": -1.0}, "Cu 3d": {"electrons_per_atom": 9.8, "centre_eV": -2.13, "lower_mark_eV": -3.9, "upper_mark_eV": -1.0}}, "states_at_the_fermi_level_per_eV_per_atom": 0.16, "mean_states_per_eV_per_atom_in_ranges_from_the_fermi_level": {"−1.5 to 0 eV": 1.48, "−0.3 to 0 eV": 0.23, "0 to 0.3 eV": 0.14, "0 to 1.5 eV": 0.33}, "shares_at_the_fermi_level_percent": {"Pd 4d": 25, "Cu 3d": 17, "Mn 3d": 9, "the rest": 48}, "states_at_the_fermi_level_per_eV_per_atom_of_its_element": {"Mn 3d": 0.086, "Pd 4d": 0.078, "Cu 3d": 0.081}}, "structure": {"cell": {"a": 4.26, "b": 12.762, "c": 6.062}, "sites": [["Mn", "4i", 0, 0.1652, 0], ["Pd", "4k", 0, 0, 0.2562], ["Pd", "8n", 0, 0.3347, 0.2553], ["Cu", "2b", 0.5, 0, 0], ["Cu", "2c", 0.5, 0, 0.5], ["Cu", "4j", 0, 0.1682, 0.5]], "relaxed_in": "r²SCAN", "starting_structure": "a calculated one from the Alexandria database"}, "ground_state": {"method": "r²SCAN", "program": "our DFT code", "energy_above_hull_meV_per_atom": 0, "magnetic_order": "antiferromagnetic"}, "notes_on_the_results": {"notes": ["Within 1.5 eV of the Fermi level the density of states, per eV and atom and averaged over about 0.1 eV, is highest (4.05) at the lower end of that range. Within 1.5 eV of the Fermi level it is lowest (0.13) at +0.15 eV.", "The rest of the states lies in shells that aren't named, such as most elements' outer s, or in no orbital, as between the atoms. At the Fermi level it is so large that the named shells are a poor description. Most metals' empty p shells aren't projected on, so their neighbours' counts and shares take in part of that weight."]}, "run_times": {"this_property": ["Our DFT code, r²SCAN single point with density of states (24 atoms, 9×9×9 k-mesh, 16×16×16 k-mesh for the density of states, spin-polarised): 5.7 min on 16 vCPUs (AMD EPYC)."]}}